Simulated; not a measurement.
{"formula": "CoCO3", "space_group": "R-3c", "property": "relaxed structure and ground state", "method": {"name": "r²SCAN", "program": "dft", "in_general": "The crystal is relaxed with density functional theory in a plane-wave PAW code, using r²SCAN, a meta-GGA functional, with spin. DFT starts from a learned potential's guess (PET-MAD or PET-OMat) where that lies near the starting structure, and from the starting structure too where the guess goes far. A few collinear magnetic orders are tried wherever a moment survives, and the relaxation keeps the starting symmetry unless such an order lowers it. All this is at 0 K, for perfectly ordered crystals, without zero-point energy, spin–orbit coupling, a Hubbard U or long-range dispersion forces."}, "values": {"volume_Å3_per_atom": 9.26, "density_g_per_cm3": 4.27, "formation_energy_eV_per_atom": -1.383, "cohesive_energy_eV_per_atom": 5.56, "band_gap_eV": 1.55, "least_direct_gap_eV": 1.75, "magnetic_order": "antiferromagnetic", "net_spin_moment_μB_per_formula_unit": 0.0, "largest_atomic_spin_moment_μB": 2.59}, "structure": {"cell": {"a": 4.655, "c": 14.797}, "sites": [["Co", "6b", 0, 0, 0], ["C", "6a", 0, 0, 0.25], ["O", "18e", 0.2762, 0, 0.25]], "relaxed_in": "r²SCAN", "starting_structure": "a measured one from the Crystallography Open Database", "before_relaxation": {"space_group": "R-3c", "cell": {"a": 4.662, "c": 14.963}, "sites": [["Co", "6b", 0, 0, 0], ["C", "6a", 0, 0, 0.25], ["O", "18e", 0.2766, 0, 0.25]]}}, "measured": ["Measured at an unlisted temperature: a = 4.662 Å and c = 14.963 Å (Pertlik, Acta Crystallographica C, 1986; COD 9007713). The relaxed volume is 1.4% smaller. In the measured cell, the relaxed fractional coordinates put every atom within 0.01 Å of its measured place."], "notes_on_the_results": {"notes": ["Relaxed CoCO₃: space group R-3c, 10 atoms in the primitive cell, 9.26 Å³ per atom, 4.27 g/cm³", "Neighbours: Co has 6 O at 2.10 Å [CoO₆ octahedron]. C has 3 O at 1.29 Å. O has 1 C at 1.29 Å and 2 Co at 2.10 Å. The shortest Co–Co distance is 3.65 Å.", "Formation energy: −1.383 eV per atom, from ferromagnetic fcc Co (space group Fm-3m, lower in r²SCAN than its usual form), graphite (space group P6_3/mmc) and O₂ molecules.", "Cohesive energy: 5.56 eV per atom, from free atoms. The elements' own are Co 4.73, C 7.61, O 2.84. The calculated values leave out spin–orbit coupling, which lowers the cohesive energy of this crystal by 0.02 eV per atom, to 5.54. That estimate has only the changes in the elements' own cohesive energies.", "Magnetism: antiferromagnetic, with no net moment. Spins are opposed in all of the Co–Co pairs at 3.65 Å and in none at 4.65 Å. The spins form alternating (001) layers, 2.5 Å apart. The moments within atomic spheres, whose radii are about 0.4 of each atom's shortest bond and so grow with it, are Co ±2.59 μB.", "This is the lowest state found from seven collinear starts. On the structure relaxed from parallel spins, rougher runs with fewer k-points give the states these energies in meV per Co, by the share of Co–Co pairs that are opposed: this order (all at 3.65 Å and none at 4.65 Å), −10.4; 2/3 at 3.65 Å and 2/3 at 4.65 Å, −5.9; half at 3.65 Å and 2/3 at 4.65 Å, −5.7; 1/3 at 3.65 Å and 2/3 at 4.65 Å, −5.5; parallel, 0. With the full k-points, and relaxed only where that promised a gain, this state lies 10.4 meV per Co below parallel spins. Relaxing this order promised next to no gain, so its structure is the one to which the parallel start relaxed. The list leaves out further states, from −5.2 up.", "Band gap (r²SCAN): 1.55 eV, indirect, from the zone-boundary point k = (0, 0.5, 1) to the zone-boundary point k = (0, 0, 1.5). The least direct gap is 1.75 eV, at the zone-boundary point k = (0, 0.5, 1). Here k is in the reciprocal axes of the conventional cell."]}, "run_times": {"this_calculation": ["r²SCAN single point, 12 runs: from 2 s (10 atoms, 108 k-points, light settings) to 38 s (20 atoms, 64 k-points, spin-polarised, light settings) on 4 vCPUs, summing to 3.3 min.", "r²SCAN relaxation (10 atoms, 108 k-points, spin-polarised, 5 steps): 25 s on 4 vCPUs (AMD EPYC).", "r²SCAN single point with band energies, 3 runs (10 atoms, 448 k-points, spin-polarised): from 6 s (bands at 19 k-points) to 21 s (bands at 139 k-points) on 16 vCPUs, summing to 34 s.", "Together these used 24 vCPU-minutes."]}}